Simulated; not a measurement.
{"film": "amorphous In–Ga–Zn oxide (In:Ga:Zn = 2:3:1)", "defect": "one F in place of an O", "series": "F atoms in place of O in amorphous In–Ga–Zn oxide (In:Ga:Zn = 2:3:1), from site to site", "method": "Plane-wave PAW DFT in our DFT code, at the one k-point (¼, ¼, ¼) and at the film's own fixed lattice. r²SCAN found the structures, with the middle of a smooth cutoff at 330 eV in the searches and then at 540 eV. HSE06, DD-PBE0 and HISS are single points at those structures, at 510 eV. DD-PBE0 has 1/ε∞ = 0.282 of exact exchange, by the film's calculated ε∞, and HISS is a double range-separated hybrid. An even number of electrons was relaxed without spin, and then tested for a lower magnetic state in r²SCAN, but not in the hybrids. \"HSE06, relaxed\" is no single point, but has each structure converged again in HSE06. At each charge DFT relaxed starting structures about the site. Where a first round of those gave a form of the wanted sort, with an even number of electrons, a learned potential proposed more. The lowest form of that sort was taken, which needn't be the lowest in the cell. Where hops were searched, it then settled, step by step, into any lower minimum that it reaches with its charge kept, either over less than 0.2 eV or, if that minimum is no hop away, by a way no higher than its lowest hop. The film wasn't annealed about it. At +1 it's the ion F⁻ at the chosen O's site, or within 2.5 Å of it. At −1, r²SCAN searched for a form that traps two further electrons on metals, of which one lies within 4.2 Å of that site or of the ion. Where there is none, or the level (+1/−1) lies over the conduction edge, it's a shallow donor as far as this search shows, and any such trap is at most metastable. Its starts had the ion at or beside its site, so that form and level are for an ion that has had no time to diffuse away. Parting into a neutral vacancy and a distant ion is often lower, and is estimated apart, where both were calculated. That adds the vacancy's formation energy to that of the added ion that is its cell's lowest in r²SCAN, with no interaction or barrier. Charge 0 wasn't searched, since all three traps of one electron that we tested gave it to the band in a larger cell. A formation energy has the Fermi level at the same method's conduction edge, counts F from ½F₂ and O from ½O₂ at rest, and has Kumagai and Oba's correction for a charge's images. A level (q/q′) is the Fermi level at which those charges' lowest forms tie. Unless they say otherwise, levels are counted from the same method's conduction edge in the perfect cell, with its atoms at rest, so a positive one is in the band. The valence edge is that cell's highest filled level, and a level under it means that the holes would rather be in the band. Two charges' forms may lie at different places, and what is calculated from both then includes the energy of that move. The edges are from a 2×2×2 mesh through Γ. Electrons that spread over more than a quarter of the atoms are the band's, and give no value. Atoms' charges and spins, lengths and harmonic wavenumbers are r²SCAN's, the last with all but the defect's own atoms held. A free energy adds the ideal gases, those atoms' modes and an O₂'s spin states, less the chosen O's three modes for each O of the film that those atoms include or replace, and no other change in the film's vibrations or edges. To see whether the glass itself had relaxed, each of r²SCAN's forms was undone and relaxed, which can miss a gain. A form one hop away wasn't, and may include one. It's the end of a hop that was recorded, and others may end lower. In, Ga and Zn count as bonded to O, F or N within 2.65, 2.35 and 2.5 Å, and to Cl within 0.35 more. Two anions are bonded within 2.1 Å, or 2.3 with Cl. A metal's count of O leaves out an added O₂. Its bond to O is broken or made if it passes that length by 0.15 Å on both sides. Coordinates are in Å from the middle of the defect's anions, or from the O that has most of a lone hole, as are a form's distances to the chosen site and to other forms. The film's change leaves out any atom that is added or taken out, with its bonds.", "film's_making": "The film is modelled by 8 cubic, periodic and stoichiometric cells of 174 atoms, with no surface and no hydrogen of their own. A learned potential cooled each from a melt, at 10 K/ps from 1,900 to 700 K, at no pressure. r²SCAN relaxed the cells to zero pressure, though a cube keeps a shear stress of about 1 GPa, and aged them: it put a vacancy (neutral, and +2) or a proton at each O, or a hydride beside each metal atom, relaxed, undid that and relaxed again, and kept any form that was over 0.04 eV lower with no O–O or metal–metal bond. A wider search can still find lower ones. A sputtered or ALD film isn't made so, and its structure may differ.", "known_errors": "At 30 sites of ten such defects in three compositions, r²SCAN's search was repeated with up to twice the starts and other random shakes. Of their 55 forms, 51 kept their energy within 0.05 eV. The other four differed by 0.3 to 0.5 eV (20 to 35% of r²SCAN's mean gap), two each way, so a search can miss a lower form. The two that fell were among the five traps beside F or Cl, so the level (+1/−1) may well be too high, there by 0.15 eV. In cells four times as large, relaxed again in r²SCAN at the lower cutoff and with no new search, 55 formation energies moved by 0.13 eV, and 39 levels by 0.12 (root mean squares; both about 9% of that gap). Those of charged added O, of two holes and of two trapped electrons moved by up to 0.5. At the same structures, 16 r²SCAN levels differed in VASP by 0.04 eV, and 47 formation energies by 0.08 (root mean squares; 3 and 6% of that gap). From each method's conduction edge, 27 two-electron levels of added O, and of N, F or Cl in an O's place, lay on average 0.60 eV higher in r²SCAN than in the RPA with G₀W₀'s edge, and 0.42 higher in HSE06 (20 and 14% of G₀W₀'s gap). DD-PBE0's and HISS's differed from the RPA's by 2 and 4% of it (root mean squares).", "lab_check": "No energy or level of this defect in an amorphous film was compared with a measurement, so those and their trends with composition are unchecked. In crystals, the enthalpies of making ZnF₂ and GaF₃ from their metals' oxides and F₂, with O₂ given off, were compared with measured ones, at 298 K and with r²SCAN's harmonic modes. HSE06's were 2.5% off (0.05 eV for each F; a root mean square), within our bar of 0.2 eV, r²SCAN's and DD-PBE0's 3%, and HISS's 6%. In crystalline In₂O₃ and ZnO, r²SCAN's search found no form that traps further electrons. That agrees with measured films of In₂O₃ and (Mg,Zn)O, in which F is a shallow donor, though most of their F gives no carrier. HSE06's gap of amorphous InGaZnO₄ is 21% under measured ones, and DD-PBE0's and HISS's are 8 to 9% over.", "cell": {"atoms": "In24 Ga36 Zn12 O102", "side_Å": 12.98, "film's_density_g/cm³": 5.81}, "site": "cell 7, site 124 (InGa2), an O that was chosen at random, apart from its cell's others", "that_O_in_the_perfect_film": {"its_metals_(and_how_many_O_each_has)": "Ga at 1.84 Å (4 O), Ga at 1.87 Å (5 O), In at 2.07 Å (5 O)", "Bader_charge_e": -1.32, "electron's_potential_energy_over_the_mean_at_O_eV": -0.47, "atoms_within_3.5_Å_of_it_xyz": "O 0.00 0.00 0.00; Ga -0.58 1.74 -0.02; Ga -0.16 -1.32 -1.31; In 0.82 -0.70 1.76; O 1.67 -2.10 -0.67; O 0.21 2.42 -1.57; O 0.68 -0.52 -2.77; O -2.41 1.77 -0.03; O -0.52 0.40 2.96; O -1.97 -0.86 -2.18; O -1.07 -2.85 -0.78; O -0.06 2.97 1.25; O 2.48 0.94 1.83; Ga 1.23 1.32 -2.68; O -0.35 -2.38 2.19; O 2.77 0.73 -1.77"}, "cell's_gap_eV": {"r²SCAN": 1.61, "HSE06": 2.69, "DD-PBE0": 3.7, "HISS": 3.66, "HSE06, relaxed": 2.75}, "calculated_static_permittivity_in_the_correction": 12.9, "charges": [{"charge": "+1", "starting_structures": "35", "it_is": "a fluoride ion", "its_anions": [{"atom": "F", "its_metals_(and_how_many_O_each_has)": "Ga at 1.86 Å (3 O), In at 2.13 Å (5 O)", "Bader_charge_e": -0.77}], "from_the_chosen_site_Å": 0.18, "film's_change": {"furthest_move": "O by 1.16 Å", "move_over_0.5_Å": "4 O, 1 Zn and 3 Ga", "bonds_broken": "1 Ga–O and 1 Zn–O", "bonds_made": "2 In–O, 3 Ga–O and 1 Zn–O"}, "atoms_within_3.5_Å_xyz": "F 0.00 0.00 0.00; Ga -0.55 1.78 0.01; In 0.94 -1.07 1.58; O 0.94 -0.59 -2.48; Ga -0.27 -1.91 -2.03; O 0.26 2.37 -1.54; O -2.35 1.65 0.12; O -0.40 0.13 2.85; O 1.94 -2.14 -0.26; O 2.51 0.71 1.74; O 0.05 2.88 1.32; O -1.01 -2.93 -0.76; Ga 1.38 1.29 -2.60; O -1.99 -1.13 -2.34; O -0.34 -2.63 2.13; O 2.92 0.73 -1.60; Ga 2.96 -1.13 -1.46", "its_own_atoms'_wavenumbers_cm⁻¹": [488, 304, 161], "formation_energy_eV": {"r²SCAN": -0.64, "HSE06": -0.35, "DD-PBE0": 0.07, "HISS": 0.07, "HSE06, relaxed": -0.27}, "of_which_the_images'_correction_in_r²SCAN_eV": 0.1, "to_add_for_a_free_energy_eV": {"against": "1 bar of F₂ and 0.2 bar of O₂"}}, {"charge": "−1", "starting_structures": "45, of which 28 shared their charge with a band, or had no bond to hold it", "it_is": "a fluoride ion, with two electrons trapped near it", "its_anions": [{"atom": "F", "its_metals_(and_how_many_O_each_has)": "Ga at 1.87 Å (3 O), In at 2.10 Å (5 O)", "Bader_charge_e": -0.78}], "trapped_electrons": {"of_the_highest_filled_level": "Ga with 4 O has 17% (and gains 0.53 e), Zn with 3 O has 17% (and gains 0.44 e), Zn with 4 O has 11% (and gains 0.23 e)", "closest_of_those_metals": "Ga–Zn at 2.48 Å, against 3.16 in the perfect film"}, "from_the_chosen_site_Å": 0.2, "film's_change": {"furthest_move": "O by 2.77 Å", "move_over_0.5_Å": "6 O, 1 Zn and 4 Ga", "bonds_broken": "1 In–O, 1 Ga–O and 3 Zn–O", "bonds_made": "3 In–O, 5 Ga–O and 1 Zn–O"}, "atoms_within_3.5_Å_xyz": "F 0.00 0.00 0.00; Ga -0.69 1.73 -0.07; In 0.74 -1.07 1.65; Ga -0.22 -2.00 -1.81; O 0.94 -0.61 -2.52; O 1.42 -2.30 -0.59; O 0.12 2.33 -1.61; O -2.48 1.50 0.08; O -0.57 0.09 2.89; O -1.79 -0.98 -2.14; O 2.33 0.72 1.80; O -0.13 2.80 1.29; Ga 1.30 1.28 -2.67; Ga 2.66 -1.17 -1.55; O 2.84 0.76 -1.68; O -1.33 -3.05 -0.82; O -0.50 -2.68 2.10", "its_own_atoms'_wavenumbers_cm⁻¹": [494, 314, 152], "trapped_electrons'_Kohn–Sham_level_from_the_conduction_edge_eV": {"r²SCAN": -0.26, "HSE06": -0.83, "DD-PBE0": -1.71, "HISS": -1.34, "HSE06, relaxed": -0.99}, "formation_energy_eV": {"r²SCAN": 0.89, "HSE06": 0.91, "DD-PBE0": 0.54, "HISS": 0.88, "HSE06, relaxed": 0.83}, "of_which_the_images'_correction_in_r²SCAN_eV": 0.04, "to_add_for_a_free_energy_eV": {"against": "1 bar of F₂ and 0.2 bar of O₂"}}], "between_the_charges'_forms_in_r²SCAN_Å": {"+1 and −1": 0.2}, "levels_from_the_conduction_edge_eV": {"(+1/−1)": {"r²SCAN": 0.76, "HSE06": 0.63, "DD-PBE0": 0.23, "HISS": 0.4, "HSE06, relaxed": 0.55}}, "stablest_of_these_charges_at_the_conduction_edge,_before_any_hop": {"r²SCAN": "+1", "HSE06": "+1", "DD-PBE0": "+1", "HISS": "+1", "HSE06, relaxed": "+1"}, "those_methods_agree_on_it": true, "formation_energy_of_this_site's_bare_vacancy,_before_any_settling_elsewhere,_by_charge_eV": {"+2": {"r²SCAN": 4.47, "HSE06": 4.82, "DD-PBE0": 5.76, "HISS": 6.15, "HSE06, relaxed": 4.94}, "0": {"r²SCAN": 3.38, "HSE06": 3.22, "DD-PBE0": 3.28, "HISS": 3.63, "HSE06, relaxed": 3.25}}, "energy_of_filling_it_from_½F₂,_with_electrons_at_the_conduction_edge_eV": {"from charge 0 to +1": {"r²SCAN": -4.02, "HSE06": -3.58, "DD-PBE0": -3.21, "HISS": -3.56, "HSE06, relaxed": -3.51}, "from charge +2 to +1": {"r²SCAN": -5.11, "HSE06": -5.17, "DD-PBE0": -5.69, "HISS": -6.08, "HSE06, relaxed": -5.21}}, "if_it_parts_into_that_vacancy_and_a_distant_ion": {"added_ions_compared_in_this_cell": 2, "formation_energy_of_the_lowest_at_−1_eV": {"r²SCAN": -3.42, "HSE06": -3.34, "DD-PBE0": -3.82, "HISS": -3.95, "HSE06, relaxed": -3.38}, "its_sum_with_the_neutral_vacancy's_eV": {"r²SCAN": -0.04, "HSE06": -0.12, "DD-PBE0": -0.54, "HISS": -0.32, "HSE06, relaxed": -0.14}, "that_sum_over_the_searched_form_at_−1_eV": {"r²SCAN": -0.92, "HSE06": -1.03, "DD-PBE0": -1.08, "HISS": -1.2, "HSE06, relaxed": -0.97}, "level_(+1/−1)_with_that_sum,_from_the_conduction_edge_eV": {"r²SCAN": 0.3, "HSE06": 0.12, "DD-PBE0": -0.3, "HISS": -0.2, "HSE06, relaxed": 0.06}}, "notes": ["At charge −1, in r²SCAN, the highest filled level lies over the conduction edge or within 0.3 eV of it, so in a larger cell the band may take its electrons.", "At charge −1, the film doesn't go back once the defect is undone, but in r²SCAN stays 0.93 eV over where it began.", "In r²SCAN, HSE06, DD-PBE0, HISS and relaxed HSE06 it's a shallow donor here, unless the ion can leave its site behind, and this form at −1 is at most metastable.", "HSE06's relaxation of the perfect film moved an atom by 0.5 Å, so its formation energies may include a change of the film's own."], "note_on_the_runs": "A run of rough relaxations has up to four, with the time of all and the steps of the longest.", "run_times": ["rough r²SCAN relaxations of a search, in our DFT code, 38 runs (174 atoms): 128 to 2,369 s each on 4 vCPUs (AMD EPYC, Intel Xeon).", "relaxations with a learned potential, and not DFT (174 atoms): 9 s on one shared H100.", "r²SCAN relaxation and single point, in our DFT code, 4 runs (174 atoms): 206 to 258 s each on 8 vCPUs (AMD EPYC).", "single points in HSE06, DD-PBE0, HISS, with the search for lower states, in our DFT code, 2 runs (174 atoms): 40 to 43 s each on one H100.", "HSE06 relaxation and single point, in our DFT code, 2 runs (174 atoms): 23 s each on one H100.", "r²SCAN force constants by finite differences, in our DFT code, 3 runs (174 atoms): 198 to 573 s each on 8 vCPUs (AMD EPYC, Intel Xeon).", "the molecule F₂ in each method, with its modes, in our DFT code (2 atoms): 118 s on 8 vCPUs (AMD EPYC).", "the molecule O₂ in each method, in our DFT code (2 atoms): 42 s on one H200.", "rough r²SCAN relaxations of a search, in our DFT code (174 atoms): 10 s on one H200.", "r²SCAN relaxation and single point, in our DFT code (174 atoms): 14 s on one H200.", "single points in HSE06, DD-PBE0, HISS, with the search for lower states, in our DFT code (174 atoms): 54 s on one H200.", "HSE06 relaxation and single point, in our DFT code (174 atoms): 26 s on one H200.", "single points in r²SCAN, HSE06, DD-PBE0, HISS, with the search for lower states, in our DFT code (174 atoms): 125 s on one H200.", "single points in HSE06, with the search for lower states, in our DFT code (174 atoms): 35 s on one H200."]}